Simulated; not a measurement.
{"formula": "YCu2Sb2O4S2", "space_group": "I4/mmm", "property": "plasma frequency and Fermi velocity", "method": {"name": "r²SCAN+rVV10", "program": "The DFT code and BoltzTraP2 26.3.1", "known_error": "In our tests on 28 metals, its plasma frequencies missed the measured ones by 13% in the median and were mostly too high, most of all in the magnets Fe and FeSn, at 1.7 and 2.6 times the measured."}, "notes": ["BoltzTraP2 interpolated the bands from 335 irreducible k-points. The sums over the Fermi surface are at 300 K, without spin–orbit coupling. The plasma frequency is Drude's, unscreened. All electrons are taken to have one mean free path λ, which isn't calculated. Correlations that make electrons heavier are left out."], "structure": {"cell": {"a": 3.743, "c": 23.435}, "sites": [["Y", "2a", 0, 0, 0], ["Cu", "4d", 0, 0.5, 0.25], ["Sb", "4e", 0, 0, 0.3952], ["O", "8g", 0, 0.5, 0.0599], ["S", "4e", 0, 0, 0.1909]], "relaxed_in": "r²SCAN+rVV10", "starting_structure": "a calculated one from the Alexandria database"}, "values": {"plasma_frequency_eV": 1.84, "rms_fermi_velocity_1e5_m_per_s": 2.92, "resistivity_times_mean_free_path_1e-16_ohm_m2": 45.2, "lowest_plasma_frequency_eV": 0.52, "highest_plasma_frequency_eV": 2.22, "resistivity_times_mean_free_path_along_best_axis_1e-16_ohm_m2": 31.6, "resistivity_times_mean_free_path_along_worst_axis_1e-16_ohm_m2": 329}, "ground_state": {"method": "r²SCAN+rVV10", "program": "dft", "energy_above_hull_meV_per_atom": 31, "magnetic_order": "none"}, "notes_on_the_results": {"notes": ["The plasma frequency is 2.22 eV in the ab plane and 0.52 along c, with a root mean square of 1.84. On their own k-mesh, these sums have 0.23 states per eV and atom at the Fermi level.", "The resistivity times λ is 31.6 × 10⁻¹⁶ Ω m² in the ab plane and 329 along c, with a harmonic mean of 45.2.", "The remaining notes are on the crystal's structure and ground state.", "The ground state's Fermi level lies about 0.3 eV below a gap of about 0.3 eV, with 1 hole between them for every 11 atoms."]}, "run_times": {"this_property": ["r²SCAN+rVV10 single point with band energies, 5 runs (11 atoms, 256 k-points): from 15 s (bands at 63 k-points) to 33 s (bands at 320 k-points) on 16 vCPUs (Intel Xeon), summing to 1.9 min.", "BoltzTraP2, band interpolation and Boltzmann transport, 3 runs (11 atoms, 4 bands): from 3 s (63 irreducible k-points) to 4 s (335 irreducible k-points) on 4 vCPUs (AMD EPYC), summing to 10 s.", "Together these used 31 vCPU-minutes."]}}